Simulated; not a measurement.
{"material": "amorphous In₄₈Ga₃₆Sn₁₆ oxide", "family": "amorphous oxide semiconductors", "design": {"base": "In", "second": "Sn", "second_percent": 16, "third": "Ga", "third_percent": 36, "fourth": null, "fourth_percent": 0}, "nominal_atomic_percent": {"Ga": 13.95, "In": 18.6, "O": 61.24, "Sn": 6.2}, "method": "One cell of this glass, which learned potentials quenched from the melt and DFT then relaxed. One cell's values scatter about the glass's. Springs kept the hot anions from pairing. So fast a quench leaves more disorder than a real glass has, and the composition may really crystallise or unmix. VASP then calculated the cells in r²SCAN+rVV10 at one k-point, without spin. A cell counts as relaxed if no force is over 0.15 eV/Å. A learned potential proposes how the ions follow a strain or a field, and directions in which it slides are pinned. That can leave one cell's modulus a fifth too high. The moduli are Voigt's averages, an upper bound. Neighbours are counted within 1.32 times the cation's usual distance to its three nearest anions, and their means are over the cations. The mean bond length averages each kind of bond's median. The formation energy is from the elements' crystals and molecules, whose runs had their own cutoff and k-meshes, with no correction. The electrons' responses are plain r²SCAN's. The spectrum is of independent electrons on a finer mesh, with the empty bands raised by HSE06's shift. Tauc's line is fitted where α is 30,000 to 200,000 per cm, and no gap is given where it ends well below the cells' lowest transitions. The index is at 633 nm, from ε∞ in a finite field, with that spectrum's dispersion.", "check_against_measurements": {"summary": "Against measurements on dense films and bulk glasses of oxides and oxynitrides, this method's mean error, and its root-mean-square error in a change, were: density 1% low and 5% (45 cases); Young's modulus 18% low and 21% (29 cases); index 1% high and 3% (34 cases); dielectric constant κ 3% low and 37% (76 cases); Tauc gap 13% low and 23% (31 cases, and 1 with no value). Over amorphous materials of all sorts, they were 1% high and 2% for 50 bond lengths, and 1% high and 13% for 53 coordination numbers. No formation energy or thermal conductivity was compared.", "properties": {"density": {"bar": "met", "least_change_taken_as_resolved": "12%"}, "Young's modulus": {"bar": "missed, with an error in a change of 21% (23% among films), against a bar of 11% and 64% for predicting no change", "least_change_taken_as_resolved": "26%"}, "refractive index": {"bar": "missed, with an error in a change of 4.1% among films, against a bar of 3.5% and 19% for predicting no change", "least_change_taken_as_resolved": "7%"}, "dielectric constant κ": {"bar": "missed, with an error in a change of 37% (45% among films), against a bar of 15% and 90% for predicting no change", "least_change_taken_as_resolved": "57%"}, "mean bond length": {"bar": "missed, with an error in a change of 2.7% among films, against a bar of 2% and 22% for predicting no change", "least_change_taken_as_resolved": "4%"}, "mean coordination number": {"bar": "missed, with an error in a change of 13% (15% among films), against a bar of 10% and 69% for predicting no change", "least_change_taken_as_resolved": "17%"}}}, "atoms_in_the_cell": {"Ga": 13, "In": 19, "O": 62, "Sn": 7}, "density_g_per_cm3": 6.468, "youngs_modulus_gpa": 115.794, "mean_coordination": 5.41, "mean_bond_length_angstrom": 2.074, "formation_energy_ev_per_atom": -1.838, "bulk_modulus_gpa": 112.785, "shear_modulus_gpa": 43.568, "failures": [], "structure_from_the_learned_potential": {"cubic_cell_side_angstrom": 10.825, "positions_angstrom": {"Ga": [[6.867, 0.852, 10.674], [8.524, 4.437, 3.955], [6.922, 7.233, 9.439], [8.088, 6.276, 1.735], [0.562, 8.762, 6.267], [7.263, 3.57, 6.734], [4.705, 5.066, 7.943], [0.734, 8.313, 1.33], [0.196, 6.058, 3.694], [5.165, 1.027, 7.635], [1.738, 6.111, 6.268], [9.027, 3.108, 1.221], [9.011, 8.754, 4.123]], "In": [[10.489, 7.476, 9.325], [1.461, 3.246, 3.755], [4.17, 2.551, 10.36], [8.041, 4.301, 9.519], [4.481, 3.17, 5.239], [3.391, 8.464, 4.077], [0.951, 10.532, 3.549], [5.862, 6.087, 4.489], [2.246, 10.349, 9.255], [9.034, 6.612, 6.557], [3.536, 7.64, 10.13], [1.004, 1.697, 0.718], [4.904, 8.331, 7.272], [6.02, 0.06, 4.57], [9.112, 1.297, 3.878], [9.235, 10.113, 0.777], [3.761, 10.801, 1.683], [6.035, 3.032, 2.295], [1.802, 4.248, 8.583]], "O": [[9.836, 8.118, 0.345], [7.701, 2.562, 0.053], [3.331, 0.818, 7.716], [1.924, 3.309, 10.453], [7.972, 10.45, 4.085], [6.875, 7.147, 0.461], [5.31, 1.408, 1.082], [7.681, 7.905, 2.873], [10.815, 3.469, 1.451], [7.956, 8.305, 5.855], [1.976, 1.3, 2.549], [4.684, 7.06, 2.721], [2.589, 10.501, 4.919], [0.363, 0.286, 10.095], [7.759, 5.223, 5.586], [3.021, 5.933, 0.272], [2.905, 0.792, 10.774], [5.847, 10.349, 6.608], [5.051, 4.971, 6.105], [6.976, 5.201, 2.918], [0.194, 7.183, 7.256], [10.429, 9.78, 5.075], [5.295, 1.798, 3.858], [4.68, 4.374, 3.543], [4.977, 9.746, 3.155], [5.096, 4.111, 0.744], [8.107, 2.889, 2.83], [7.157, 10.219, 1.084], [9.455, 5.615, 2.802], [4.554, 9.029, 0.537], [2.525, 2.679, 5.502], [9.567, 9.163, 8.211], [0.222, 1.614, 4.822], [8.65, 0.642, 7.044], [8.663, 4.921, 0.504], [0.45, 1.901, 7.578], [2.086, 7.899, 5.629], [1.542, 8.489, 10.404], [2.904, 5.893, 7.697], [6.604, 8.818, 8.552], [2.366, 4.199, 2.151], [3.818, 3.544, 8.553], [0.998, 10.227, 7.439], [10.095, 7.242, 4.773], [0.959, 6.597, 2.005], [5.625, 1.208, 9.349], [0.452, 5.549, 9.776], [9.83, 1.121, 1.775], [0.631, 4.59, 6.927], [10.346, 9.324, 2.507], [5.187, 6.698, 8.86], [3.439, 8.879, 8.499], [8.89, 3.546, 7.758], [5.91, 2.251, 6.491], [6.454, 4.348, 8.259], [5.009, 7.822, 5.325], [1.795, 5.482, 4.498], [8.488, 0.21, 9.822], [2.232, 9.206, 2.387], [10.399, 4.134, 4.476], [8.459, 6.472, 8.687], [8.428, 2.757, 5.338]], "Sn": [[7.828, 9.695, 7.261], [4.014, 5.325, 1.911], [1.146, 4.991, 0.718], [1.899, 0.928, 6.316], [6.097, 8.605, 1.751], [10.042, 0.36, 8.459], [10.242, 3.124, 6.295]]}}, "structure_relaxed_by_dft": {"cubic_cell_side_angstrom": 10.803, "positions_angstrom": {"Ga": [[6.844, 0.85, 10.659], [8.509, 4.429, 3.944], [6.915, 7.223, 9.419], [8.087, 6.282, 1.72], [0.558, 8.748, 6.256], [7.25, 3.548, 6.729], [4.691, 5.059, 7.927], [0.725, 8.288, 1.33], [0.213, 6.04, 3.693], [5.144, 1.027, 7.615], [1.743, 6.108, 6.26], [9.017, 3.103, 1.223], [8.986, 8.729, 4.112]], "In": [[10.473, 7.454, 9.312], [1.467, 3.237, 3.74], [4.158, 2.552, 10.33], [8.029, 4.299, 9.504], [4.462, 3.181, 5.226], [3.385, 8.45, 4.06], [0.944, 10.517, 3.54], [5.871, 6.1, 4.476], [2.247, 10.329, 9.242], [9.034, 6.583, 6.554], [3.519, 7.615, 10.087], [1.002, 1.689, 0.723], [4.903, 8.321, 7.25], [5.986, 0.059, 4.561], [9.088, 1.278, 3.884], [9.216, 10.081, 0.772], [3.754, 10.79, 1.684], [6.021, 3.025, 2.288], [1.781, 4.212, 8.547]], "O": [[9.785, 8.072, 0.357], [7.685, 2.562, 0.054], [3.311, 0.818, 7.703], [1.9, 3.291, 10.418], [7.937, 10.42, 4.083], [6.851, 7.126, 0.463], [5.3, 1.405, 1.087], [7.649, 7.883, 2.88], [0.004, 3.459, 1.482], [7.936, 8.264, 5.845], [1.98, 1.309, 2.558], [4.673, 7.059, 2.699], [2.597, 10.491, 4.908], [0.36, 0.272, 10.089], [7.753, 5.208, 5.585], [3.01, 5.914, 0.256], [2.893, 0.798, 10.757], [5.831, 10.327, 6.592], [5.038, 4.987, 6.085], [6.968, 5.194, 2.906], [0.208, 7.171, 7.253], [10.394, 9.779, 5.069], [5.262, 1.794, 3.845], [4.679, 4.376, 3.528], [4.959, 9.728, 3.142], [5.096, 4.111, 0.723], [8.09, 2.87, 2.827], [7.138, 10.181, 1.076], [9.445, 5.62, 2.799], [4.529, 9.016, 0.519], [2.509, 2.69, 5.508], [9.548, 9.144, 8.196], [0.225, 1.599, 4.843], [8.655, 0.644, 7.008], [8.675, 4.914, 0.503], [0.459, 1.918, 7.594], [2.091, 7.894, 5.607], [1.518, 8.465, 10.374], [2.888, 5.889, 7.712], [6.605, 8.815, 8.537], [2.383, 4.173, 2.13], [3.801, 3.519, 8.51], [0.987, 10.216, 7.426], [10.092, 7.234, 4.775], [0.979, 6.574, 2.0], [5.606, 1.209, 9.329], [0.437, 5.522, 9.747], [9.828, 1.102, 1.789], [0.604, 4.598, 6.904], [10.311, 9.29, 2.514], [5.182, 6.691, 8.836], [3.422, 8.862, 8.462], [8.878, 3.508, 7.768], [5.892, 2.245, 6.463], [6.439, 4.336, 8.252], [5.014, 7.829, 5.298], [1.822, 5.468, 4.486], [8.472, 0.222, 9.798], [2.217, 9.197, 2.375], [10.388, 4.112, 4.462], [8.451, 6.45, 8.671], [8.408, 2.742, 5.332]], "Sn": [[7.821, 9.679, 7.228], [4.011, 5.32, 1.894], [1.144, 4.972, 0.706], [1.884, 0.932, 6.304], [6.067, 8.582, 1.743], [10.025, 0.361, 8.448], [10.218, 3.11, 6.288]]}}, "run_times": ["melt and quench on the learned potential PET-MAD-S 1.6 (with VASP's single points, to correct its pressure), 6 runs (98 to 101 atoms): 2,557 to 5,724 s each on 16 vCPUs (AMD EPYC, Intel Xeon).", "r²SCAN+rVV10 relaxation in VASP, 6 runs (98 to 101 atoms): 3,240 to 6,984 s each on 16 vCPUs (AMD EPYC, Intel Xeon).", "r²SCAN response to a field in VASP, 4 runs (98 atoms): 1,559 to 3,883 s each on 16 vCPUs (AMD EPYC, Intel Xeon).", "r²SCAN+rVV10 force constants in VASP, 4 runs (98 atoms): 1,823 to 3,088 s each on 16 vCPUs (AMD EPYC, Intel Xeon).", "r²SCAN+rVV10 elastic constants in VASP, 6 runs (98 to 101 atoms): 2,434 to 4,581 s each on 16 vCPUs (AMD EPYC, Intel Xeon).", "HSE06 levels in VASP, 4 runs (98 atoms): 264 to 569 s each on 16 vCPUs (AMD EPYC).", "r²SCAN optical spectrum in VASP, 4 runs (98 atoms): 1,122 to 2,091 s each on 16 vCPUs (AMD EPYC, Intel Xeon)."]}